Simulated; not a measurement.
{"formula": "Mg2Pd4Sn3", "space_group": "C2/m", "property": "optical response and colour of a metal", "method": {"name": "r²SCAN", "program": "dft", "known_error": "In our tests on 21 metals, its reflectance near 633 nm missed the measured one by 4 percentage points in the median, but by 19 to 28 in copper, TiN and AuAl₂, and in an earlier test by 38 in VN."}, "notes": ["The spectrum is that of independent particles, without local fields or spin–orbit coupling. The free electrons' damping isn't calculated, but taken as 0.1 eV. The transitions between bands are smeared by 0.1 eV, and their lifetimes, which would smooth peaks and dips, are left out.", "A reflectance is a flat surface's at normal incidence, and the colour is that of its mirror reflection in daylight. They and ε are means over polarisations. The film is free-standing and has that mean ε, and the sunlight is AM1.5G. The sphere is far smaller than the wavelength, and a value for a range is a mean over photon energy. The dip is the lowest clear local minimum from 390 to 750 nm, and its place is only rough.", "The lowest plasmon is taken as the first energy at which ε₁ rises through zero with an ε₂ under 2, or under 5 if that zero is sharp. The strongest peak of energy loss can lie far higher. Over 8 eV ε₁ often grazes zero, so the plasmon can be many eV wide, and another zero could have counted. Its energy hasn't been tested against measurement."], "structure": {"cell": {"a": 7.924, "b": 4.556, "c": 9.528, "beta": 105.62}, "sites": [["Mg", "4i", 0.4008, 0, 0.1998], ["Pd", "4i", 0.1011, 0, 0.3023], ["Pd", "4i", 0.2957, 0, 0.8918], ["Sn", "2a", 0, 0, 0], ["Sn", "4i", 0.1988, 0, 0.5969]], "relaxed_in": "r²SCAN", "starting_structure": "a calculated one from the Alexandria database"}, "values": {"unscreened_plasma_energy_of_free_electrons_eV": 5.44, "polarisation_of_plasmon_and_onset": "none, as they are those of the mean ε", "lowest_plasmon_eV": 13.82, "interband_onset_eV": null, "reflectance_percent": {"450 nm": 44, "550 nm": 55, "633 nm": 56, "650 nm": 56}, "permittivity_at_633_nm": {"ε1": -4.9, "ε2": 15}, "dip_in_reflectance": {"wavelength_nm": 410, "reflectance_percent": 37}, "interband_ε2": {"0.5 eV": 67, "0.75 eV": 42, "1 eV": 31, "1.25 eV": 17, "1.5 eV": 14, "2 eV": 15, "3 eV": 7.8, "5 eV": 6.9}, "plasmonic_quality_−ε1/ε2_at_633_nm": 0.32, "colour_CIELAB": {"L*": 79, "a*": -2, "b*": 10, "C*": 10}, "sunlight_absorbed_by_an_opaque_piece_percent": 37, "daylight_through_a_10_nm_film_percent": 33, "width_of_hyperbolic_range_eV": 0.0, "absorption_of_a_small_sphere_in_water_um2_per_um3": {"400 to 700 nm": 24, "700 to 1350 nm": 6.6}, "mean_interband_ε2_from_800_to_2500_nm": 31}, "ground_state": {"method": "r²SCAN", "program": "dft", "energy_above_hull_meV_per_atom": 22, "magnetic_order": "none"}, "notes_on_the_results": {"notes": ["The mean ε₁ first rises through zero at 2.90 eV, but with an ε₂ of 7.3 that is too damped to count as a plasmon. The lowest zero that is sharp, or has little loss, is the plasmon at 13.82 eV.", "Up to 8 eV, the mean ε₂ of the transitions between bands has a local peak of 10 at 3.3 eV. It is already over 1 at 0.3 eV, the lowest energy that is looked at, so no onset is given. A clear window, in which it stays under 1 just above the plasmon, is looked for only where the plasmon lies under 5 eV.", "At 633 nm, by axis, ε is −8.6 + 19i nearly perpendicular to the ab plane, −3.2 + 13i at 3° from a and −3.0 + 13i along b. Depending on the polarisation, the reflectance runs from 52 to 63%, a contrast of 11 points.", "Between 0.5 and 5 eV, a small sphere of it in water absorbs with its most prominent peak at 2.84 eV, where its cross-section for each volume is 34 μm² per μm³ and ε is −4.4 + 7.0i for the polarisation that absorbs most. By 5 eV that cross-section has risen further, to 66. The sphere's plasmon needs ε₁ near −3.5 and a small ε₂.", "From 2.73 eV to 3.79 eV, ε₁ is negative for one polarisation and positive for another. But to count as hyperbolic it has to be larger in size than ε₂ in both, and no such range is 0.05 eV wide. Within that stretch it comes nearest at 2.97 eV, where ε is −2.2 + 7.0i perpendicular to the ab plane and 2.6 + 7.9i along b.", "The remaining notes are on the crystal's structure and ground state.", "The crystal's structure is within 0.1 Å of space group R-3m."]}, "run_times": {"this_property": ["r²SCAN single point with independent-particle optics (9 atoms, 400 k-points, 200-point k-mesh for the optics, 138 bands, k·p interpolation between the k-points): 3.2 min on 4 vCPUs (AMD EPYC)."]}}